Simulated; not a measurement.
{"formula": "HfZrAu4", "space_group": "P4/mmm", "property": "magnetic moments under pressure", "method": {"name": "r²SCAN, from cells of slightly less and more volume with the shape and atoms relaxed, at 0 K", "program": "dft", "known_error": "In our tests of r²SCAN on three strongly magnetic metals, the net moment's fall with pressure was within 12% of the measured one in two of them, but three times too small in YFe₂, and in 29 crystals whose d ln m/d ln V was 1 or more, another meta-GGA found no magnetic order in half, and typically differed by a factor of two in the rest."}, "notes": ["The values leave out spin–orbit coupling."], "caution": "Some of these results are doubtful; see the notes after them.", "structure": {"cell": {"a": 3.563, "c": 8.772}, "sites": [["Hf", "1a", 0, 0, 0], ["Zr", "1d", 0.5, 0.5, 0.5], ["Au", "2g", 0, 0, 0.3297], ["Au", "2h", 0.5, 0.5, 0.1653]], "relaxed_in": "r²SCAN", "starting_structure": "a calculated one from the Alexandria database"}, "values": {"log_moment_slope_with_log_volume": null, "hydrostatic_bulk_modulus_GPa": 161}, "ground_state": {"method": "r²SCAN", "program": "dft", "energy_above_hull_meV_per_atom": 0, "magnetic_order": "ferromagnetic", "kind_of_order_is_decided_in_this_method": false}, "notes_on_the_results": {"notes": ["With 2% less and more volume (steps of 0.02 in ln V), and the shape and atoms relaxed, in the same magnetic order, the pressure changes by +3.38 and −3.04 GPa, which is a bulk modulus of 161 GPa. Each 1% of volume changes a by 0.40% and c by 0.21%.", "The integral of the spin density's size, which is 0.10 μB per atom, changes by +4.10% when squeezed and by −11.21% when stretched. Those make no single slope, as where the spin state changes. The squeezed side alone gives a d ln m/d ln V of −2.05 and the stretched side −5.60, and neither counts as a result.", "In this method a strain lowers the structure's energy, so it is mechanically unstable, and these results are for it with its symmetry kept.", "The remaining notes are on the crystal's structure and ground state.", "The magnetic order is undecided, since the lowest states are too close to rank with confidence. DFT often gives a metal weak moments that the real one lacks, so this one's may not be real."]}, "run_times": {"this_property": ["r²SCAN relaxation in a fixed cell, 5 runs (6 atoms, 768 k-points, spin-polarised): from 16 s to 28 s (both of those: 3 steps) on 16 vCPUs (AMD EPYC), summing to 1.7 min."]}}